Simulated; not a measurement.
{"formula": "Ba2(NO3)(OH)3", "space_group": "P-62m", "property": "phonon spectrum", "method": {"name": "harmonic phonons by finite displacements in r²SCAN", "program": "The DFT code for the forces and phonopy 4.13 for the interpolation, with our own scripts for the force constants and sums", "known_error": "In our tests of r²SCAN on insulators without moments, the highest optical frequency at Γ, without any longitudinal shift, was typically 1.3% from the measured one (91 crystals) and the entropy at 298 K 1.2% (62), with nine in ten within about 6 and 4%, but one soft polar mode was 30% too low."}, "notes": ["The force constants are from frozen waves at 6 distinct wavevectors, on a superlattice that is at least 13 Å across.", "The LO–TO splitting is from Born charges and ε∞ found by perturbation theory with r²SCAN.", "The sums over the modes are given whether or not the crystal survives to each temperature, and leave out anharmonicity and thermal expansion.", "An instability between the calculated wavevectors could be missed, as could a weak one to a uniform strain.", "The Debye temperature is that of a Debye spectrum with the same mean frequency, and can lie far from the usual one, which rests on the sound waves.", "The dispersion's lines are in the reciprocal axes of the conventional cell, and run from Γ up to the wave that doubles the primitive cell. A point with * is interpolated, which is least sure for the lowest branches, and can make a real mode imaginary. At ζ = 0 the longitudinal modes have their shift for that direction.", "The remaining notes are on the crystal's structure and ground state.", "The gap in r²SCAN is typically 20 to 30% too narrow, by our tests."], "caution": "Some of these results are doubtful; see the notes after them.", "values": {"has_imaginary_modes": null, "highest_frequency_cm-1": 3776, "optical_frequencies_at_gamma_cm-1": [27, 27, 76, 81, 105, 105, 128, 128, 145, 189, 210, 212, 212, 219, 219, 238, 238, 325, 553, 554, 560, 560, 599, 599, 727, 727, 814, 1086, 1399, 1399, 3773, 3773, 3776], "frequencies_at_zone_boundary_cm-1": {"M": [24, 27, 40, 60, 62, 71, 76, 93, 108, 125, 131, 148, 202, 210, 211, 213, 220, 223, 250, 292, 322, 558, 559, 560, 579, 584, 596, 727, 728, 813, 1086, 1403, 1438, 3773, 3774, 3775], "A": [60, 60, 62, 62, 85, 97, 97, 108, 122, 122, 150, 150, 205, 205, 208, 223, 223, 230, 247, 247, 305, 545, 580, 580, 602, 602, 645, 729, 729, 818, 1086, 1378, 1378, 3774, 3774, 3774], "L": [63, 66, 73, 77, 83, 87, 96, 112, 119, 123, 136, 150, 202, 215, 218, 223, 231, 235, 241, 253, 284, 575, 578, 578, 579, 597, 654, 730, 730, 818, 1086, 1378, 1380, 3772, 3772, 3774]}, "dispersion_cm-1": {"(ζ, 0, 0)": {"ζ = 0": [0, 0, 0, 27, 27, 76, 81, 105, 116, 128, 136, 145, 189, 210, 212, 212, 219, 234, 238, 303, 325, 553, 554, 560, 560, 599, 608, 727, 727, 814, 1086, 1399, 1443, 3773, 3773, 3776], "ζ = 1/4*": [16, 21, 27, 41, 54, 73, 79, 102, 108, 127, 134, 147, 194, 210, 212, 212, 219, 232, 240, 300, 323, 555, 560, 560, 562, 596, 601, 727, 728, 813, 1086, 1401, 1441, 3773, 3774, 3776], "ζ = 1/2": [24, 27, 40, 60, 62, 71, 76, 93, 108, 125, 131, 148, 202, 210, 211, 213, 220, 223, 250, 292, 322, 558, 559, 560, 579, 584, 596, 727, 728, 813, 1086, 1403, 1438, 3773, 3774, 3775]}, "(ζ, ζ, 0)": {"ζ = 0": [0, 0, 0, 27, 27, 76, 81, 105, 116, 128, 136, 145, 189, 210, 212, 212, 219, 234, 238, 303, 325, 553, 554, 560, 560, 599, 608, 727, 727, 814, 1086, 1399, 1443, 3773, 3773, 3776], "ζ = 1/3*": [27, 27, 27, 63, 63, 71, 83, 83, 122, 122, 126, 148, 211, 211, 212, 212, 213, 217, 255, 306, 306, 559, 559, 559, 585, 585, 589, 728, 728, 813, 1086, 1421, 1421, 3774, 3774, 3775], "ζ = 1/2": [24, 27, 40, 60, 62, 71, 76, 93, 108, 125, 131, 148, 202, 210, 211, 213, 220, 223, 250, 292, 322, 558, 559, 560, 579, 584, 596, 727, 728, 813, 1086, 1403, 1438, 3773, 3774, 3775]}, "(0, 0, ζ)": {"ζ = 0": [0, 0, 0, 27, 27, 76, 98, 105, 105, 128, 128, 145, 189, 212, 212, 219, 219, 238, 238, 307, 325, 554, 560, 560, 599, 599, 626, 727, 727, 814, 1086, 1399, 1399, 3773, 3773, 3776], "ζ = 1/4": [34, 34, 51, 51, 77, 99, 106, 106, 119, 121, 121, 147, 195, 217, 217, 219, 219, 237, 237, 282, 309, 549, 570, 570, 600, 600, 636, 728, 728, 816, 1086, 1388, 1388, 3774, 3774, 3775], "ζ = 1/2": [60, 60, 62, 62, 85, 97, 97, 108, 122, 122, 150, 150, 205, 205, 208, 223, 223, 230, 247, 247, 305, 545, 580, 580, 602, 602, 645, 729, 729, 818, 1086, 1378, 1378, 3774, 3774, 3774]}}, "density_of_states": {"bin_width_cm-1": 200, "percent_of_modes": [34, 24, 14, 8, 3, 3, 4, 2, 0, 0, 0, 0, 0, 0, 0, 0, 0, 0, 8]}, "mean_frequency_cm-1": 672, "mean_frequency_by_element_cm-1": {"Ba": 100, "N": 925, "H": 1566, "O": 373}, "debye_temperature_of_the_mean_frequency_K": 1288, "widest_gap_cm-1": 2329, "branch_groups": [{"branches": 12, "range_cm-1": [0, 151], "kinetic_energy_percent": {"O": 48, "Ba": 46}}, {"branches": 9, "range_cm-1": [189, 325], "kinetic_energy_percent": {"O": 90}}, {"branches": 6, "range_cm-1": [545, 655], "kinetic_energy_percent": {"H": 93}}, {"branches": 2, "range_cm-1": [727, 730], "kinetic_energy_percent": {"O": 93}}, {"branches": 1, "range_cm-1": [813, 818], "kinetic_energy_percent": {"N": 78, "O": 22}}, {"branches": 1, "range_cm-1": [1086, 1086], "kinetic_energy_percent": {"O": 100}}, {"branches": 2, "range_cm-1": [1378, 1443], "kinetic_energy_percent": {"N": 70, "O": 29}}, {"branches": 3, "range_cm-1": [3772, 3776], "kinetic_energy_percent": {"H": 94}}], "zero_point_energy_meV_per_atom": 124.9, "vibrational_free_energy_meV_per_atom": {"50 K": 124, "100 K": 121, "200 K": 108, "298 K": 87, "600 K": -8, "1000 K": -183}, "vibrational_entropy_J_per_K_mol_atoms": {"50 K": 3.4, "100 K": 8.6, "200 K": 17.0, "298 K": 23.2, "600 K": 36.4, "1000 K": 47.3}, "isochoric_heat_capacity_J_per_K_mol_atoms": {"50 K": 5.3, "100 K": 9.8, "200 K": 14.3, "298 K": 16.9, "600 K": 20.5, "1000 K": 22.1}, "isochoric_specific_heat_at_298_K_J_per_g_K": 0.524, "mean_on_site_force_constant_N_per_m": {"Ba": 106, "N": 921, "H": 279, "O": 342}, "rms_displacement_along_one_axis_at_298_K_Å": null, "rms_displacement_along_one_axis_at_0_K_Å": null, "rms_displacement_by_axis_at_298_K_Å": null}, "structure": {"cell": {"a": 6.94, "c": 3.809}, "sites": [["Ba", "2c", "1/3", "2/3", 0], ["N", "1a", 0, 0, 0], ["H", "3g", 0.3092, 0, 0.5], ["O", "3f", 0.8194, 0, 0], ["O", "3g", 0.4484, 0, 0.5]], "relaxed_in": "r²SCAN", "starting_structure": "a measured one from the Crystallography Open Database"}, "ground_state": {"method": "r²SCAN", "program": "dft", "energy_above_hull_meV_per_atom": 0, "magnetic_order": "none"}, "notes_on_the_results": {"notes": ["The optical frequencies at Γ are without the shift of the longitudinal modes, which takes none above the highest.", "The zone's boundary is listed only where a wave doubles the cell. The softest mode there has 76% of its kinetic energy on O and 24% on Ba, and moves the atoms mostly along c. O moves furthest.", "A mode at Γ or on the zone's boundary is too soft, beside the calculation's noise, to be sure of its frequency or that it's real, so the displacements are unsettled and may be far off, and the sums at 50 to 200 K are less sure than the rest."]}, "run_times": {"this_property": ["r²SCAN single point, 13 runs (12 atoms, 128 k-points): 11 to 18 s each on 4 vCPUs (AMD EPYC), summing to 3.4 min.", "r²SCAN single point, 41 runs: from 8 s (24 atoms, 64 k-points) to 24 s (48 atoms, 32 k-points) on 16 vCPUs (AMD EPYC), summing to 9.7 min.", "r²SCAN DFPT permittivity and Born charges with their ground state (12 atoms, 96 k-points, further k-points of its own for the field's response): 12 s on 16 vCPUs (AMD EPYC).", "phonopy, phonon spectrum and thermal properties from given force constants (12 atoms): 3 s on 4 vCPUs (AMD EPYC).", "phonopy, phonon density of states from given force constants (12 atoms): 3 s on 4 vCPUs (AMD EPYC).", "phonopy, phonon dispersion from given force constants (12 atoms): 2 s on 4 vCPUs (AMD EPYC).", "Together these used 2.9 vCPU-hours."]}}